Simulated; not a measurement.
{"material": "amorphous SiO₂/largely crystalline HfO₂ with an oxide layer of 75% Sr and 25% Li", "family": "dipole layers between amorphous silica and largely crystalline hafnia", "design": {"dopant": "Sr", "codopant": "Li", "share": 25}, "added_cations_1e14_per_cm2": {"Li": 1.81, "Sr": 5.44}, "method": "Learned potentials made this structure. NEP89 quenched the two films, and PET-MAD relaxed them, and then, with every mass set to 25 u, melted the middle of the stack at 5000 K, held it at 3200 K for 4.5 ps, cooled it to 1400 K in 9 ps and then to 100 K, and relaxed it. r²SCAN at 500 eV (PAW, Γ point, dipole correction) then relaxed it for up to 12 steps, towards 0.12 eV/Å. Atoms tagged 0 stayed where the potentials put them, and those tagged 2 moved as one body. The undoped stacks' and crystalline oxides' values were calculated beforehand in the DFT code, with the same PAW files. A threshold shift is the vacuum step of a blank, which is the same stack with a layer of HfO₂, less this stack's.", "check_against_measurements": "This method missed its check: for six elements, differences between mean shifts were 0.32 V off, where 0.25 was allowed and predicting no change gives 0.44. That supports a large change's direction, and not its size. The other quantities are unchecked. No measured shift was compared for Li. Measured with Sr alone, in other stacks: the most negative of five caps of unknown dose (Kirsch et al., Applied Physics Letters, 2008), whose shifts were 0.25 to 0.6 V in size (Sivasubramani et al., VLSI Symposium 2007).", "limits": "There is no silicon channel, gate metal or fixed charge, and the layer was put at the interface by hand. The potentials have no explicit long-range electrostatics. PET-MAD's energies favour large dipoles more than r²SCAN's do, so it probably exaggerates differences between layers. The slab's free faces can set its gap. The melt's height is fixed by an assumed volume for each oxide, which the added thickness mostly repeats.", "note": "This is one small glass. Its step scatters from glass to glass by 0.6 to 1.2 V, depending on the layer, so only the mean of many is a prediction. A state's shares are as the DFT code divides it among the atoms, and another division would give other shares.", "zero_of_the_shifts": "The blank only adds HfO₂ to HfO₂, which should shift nothing, yet its vacuum step lies 0.26 ± 0.05 V from that of the stack with no layer, for an unknown cause. So the zero of these shifts is unsure by about that much, and those from the blank were mostly more negative than the measured ones.", "threshold_shift_of_all_cells_V": {"mean": -1.219, "standard_error": 0.075, "cells": 128, "mean_from_the_stack_with_no_layer": -0.954}, "r2SCAN": {"vacuum_step_hafnia_less_silica_eV": -0.006, "slab_gap_eV": 4.013, "highest_filled_state_shares": {"O": 0.94, "Si": 0.0, "Hf": 0.03, "Li": 0.0, "Sr": 0.02}, "lowest_empty_state_shares": {"O": 0.67, "Si": 0.27, "Hf": 0.01, "Li": 0.03, "Sr": 0.02}, "threshold_shift_V": -1.684, "largest_force_left_eV_per_angstrom": 0.101, "dopants": {"Li": {"effective_coordination_number": 2.53, "oxygen_bond_angstrom": 1.918, "share_of_its_oxygens_on_Si": 1.0, "share_of_its_oxygens_on_Hf": 0.17}, "Sr": {"effective_coordination_number": 5.14, "oxygen_bond_angstrom": 2.49, "share_of_its_oxygens_on_Si": 0.29, "share_of_its_oxygens_on_Hf": 0.75}}, "Si_O_Si_bridges": 45, "oxygens_on_one_Si": 7, "O_O_bonds": 0}, "structure_from_the_learned_potentials": {"cell_angstrom": [10.5, 10.5, 29.0], "elements": "O O O O O O O O O Si O O Si Si O Si Si Si O O O O O O O Si O O O O O Si O O O O O O O O O O Si Si Si O Si O O O Si O O O Si Si O O Si Si Si O Si O Si Si O O Si O Si Si O Hf O O O O O O O Hf Hf O O O Hf Hf O Hf O O O Hf Hf O Hf O O O Hf O O O O O O Hf O O O O Hf O O Hf O Hf Hf O O O O Hf O Hf O O O O O Hf O Hf Hf O Hf Hf O Hf O Hf O O Li Sr Li O O O Sr Sr Sr Sr O O Sr O O", "tags": "100100010010101110101101110110001101111000110010000000101110111110110000222121121221112121122211111112121211212221111122122112111222221221222122111111111111111", "positions_angstrom": [[1.564, 1.618, 10.356], [7.977, 2.748, 7.044], [0.426, 9.484, 7.627], [1.805, 1.779, 13.214], [2.584, 2.646, 5.917], [4.185, 0.449, 6.378], [9.515, 9.741, 5.44], [1.718, 5.491, 10.132], [2.039, 4.202, 7.943], [7.746, 1.691, 8.24], [4.21, 9.29, 19.473], [6.371, 1.012, 7.783], [3.198, 1.764, 9.759], [0.568, 9.525, 6.0], [3.652, 2.311, 11.329], [5.069, 4.349, 9.441], [1.56, 5.76, 11.727], [9.56, 9.828, 8.414], [6.296, 10.191, 10.439], [1.297, 8.131, 5.503], [8.513, 6.21, 10.297], [3.817, 0.285, 9.875], [8.597, 4.931, 5.803], [8.934, 8.28, 12.087], [7.558, 2.032, 9.809], [0.834, 3.167, 13.389], [0.085, 3.268, 6.415], [7.063, 2.775, 14.824], [5.287, 4.295, 11.079], [8.351, 9.051, 7.659], [9.152, 0.88, 8.244], [5.559, 10.349, 7.036], [4.888, 3.582, 13.5], [0.116, 6.423, 11.946], [2.138, 6.81, 7.678], [0.308, 10.375, 12.035], [9.666, 9.445, 9.936], [6.187, 1.883, 11.993], [1.612, 4.495, 12.765], [9.245, 4.48, 8.387], [2.243, 1.184, 8.069], [7.773, 6.522, 7.754], [9.007, 6.632, 11.821], [4.044, 7.754, 12.326], [9.147, 3.828, 6.878], [1.614, 5.299, 5.62], [5.445, 2.749, 14.855], [8.038, 7.598, 5.417], [1.598, 0.23, 5.667], [6.657, 4.666, 9.014], [1.607, 3.85, 6.425], [4.051, 5.562, 8.937], [10.165, 6.702, 6.783], [6.602, 9.758, 5.896], [7.051, 1.005, 10.961], [1.216, 6.734, 6.343], [10.352, 2.588, 12.143], [5.323, 6.901, 12.808], [4.885, 9.61, 9.849], [2.69, 1.112, 6.5], [4.921, 2.976, 12.013], [2.7, 6.801, 12.192], [9.431, 9.687, 11.507], [4.348, 8.436, 10.838], [0.94, 1.378, 11.858], [8.066, 5.465, 8.934], [4.28, 2.932, 9.031], [8.298, 0.351, 11.807], [8.619, 6.443, 6.381], [5.19, 9.317, 8.268], [2.451, 5.576, 8.691], [8.099, 9.102, 6.047], [5.544, 3.975, 21.766], [4.074, 7.476, 23.153], [2.778, 2.228, 23.528], [4.283, 4.213, 18.463], [5.22, 9.225, 23.578], [10.299, 5.976, 16.249], [7.084, 8.72, 14.599], [8.073, 3.977, 21.576], [6.805, 0.607, 17.874], [6.66, 5.725, 22.056], [1.409, 2.228, 22.053], [1.56, 2.118, 19.912], [4.615, 6.86, 18.437], [1.87, 5.771, 19.918], [1.411, 9.227, 22.051], [5.506, 7.582, 14.822], [10.472, 2.225, 23.58], [2.956, 0.504, 19.353], [6.879, 5.777, 19.981], [2.779, 9.23, 23.525], [2.777, 5.731, 23.527], [4.074, 0.475, 23.156], [7.937, 3.998, 19.435], [6.721, 2.258, 19.916], [0.429, 5.909, 18.104], [4.972, 1.227, 14.643], [4.862, 3.361, 16.235], [6.671, 6.138, 15.743], [5.63, 9.365, 18.014], [2.824, 7.477, 21.568], [1.664, 9.228, 19.838], [5.218, 5.724, 23.578], [1.8, 0.402, 17.667], [8.028, 5.728, 23.532], [9.285, 5.442, 19.142], [5.38, 2.378, 18.203], [0.294, 3.978, 21.766], [4.063, 6.213, 15.685], [0.295, 7.478, 21.765], [10.472, 9.227, 23.578], [9.324, 7.477, 23.158], [9.543, 10.438, 18.152], [7.089, 7.916, 17.787], [5.219, 5.435, 17.076], [8.188, 5.802, 12.883], [0.635, 9.241, 17.881], [4.072, 3.974, 23.156], [8.074, 0.477, 21.574], [9.803, 7.77, 18.511], [8.03, 2.229, 23.533], [8.075, 7.476, 21.574], [2.645, 3.802, 19.477], [1.369, 4.124, 17.94], [6.661, 2.227, 22.058], [4.05, 2.173, 19.718], [7.14, 9.265, 19.923], [4.831, 8.88, 16.276], [2.823, 0.477, 21.57], [5.546, 0.477, 21.766], [9.326, 0.475, 23.157], [0.295, 0.477, 21.762], [1.409, 5.728, 22.052], [3.089, 7.536, 19.44], [5.22, 2.226, 23.583], [6.662, 9.226, 22.056], [8.154, 0.668, 19.358], [5.548, 7.476, 21.765], [9.324, 3.976, 23.16], [8.029, 9.229, 23.531], [8.032, 7.374, 19.425], [2.821, 3.977, 21.572], [10.471, 5.727, 23.581], [0.613, 1.773, 8.696], [1.877, 6.968, 15.179], [6.36, 5.482, 12.39], [0.173, 3.308, 14.806], [9.142, 2.435, 19.067], [0.616, 8.959, 15.933], [3.173, 10.482, 15.452], [8.508, 4.614, 15.009], [8.749, 7.903, 16.021], [7.145, 0.464, 14.172], [1.87, 7.421, 17.816], [6.838, 3.975, 17.79], [0.195, 2.16, 17.301], [4.333, 0.679, 17.722], [3.774, 8.653, 13.655]]}, "structure_after_r2SCAN": {"cell_angstrom": [10.5, 10.5, 29.0], "elements": "O O O O O O O O O Si O O Si Si O Si Si Si O O O O O O O Si O O O O O Si O O O O O O O O O O Si Si Si O Si O O O Si O O O Si Si O O Si Si Si O Si O Si Si O O Si O Si Si O Hf O O O O O O O Hf Hf O O O Hf Hf O Hf O O O Hf Hf O Hf O O O Hf O O O O O O Hf O O O O Hf O O Hf O Hf Hf O O O O Hf O Hf O O O O O Hf O Hf Hf O Hf Hf O Hf O Hf O O Li Sr Li O O O Sr Sr Sr Sr O O Sr O O", "tags": "100100010010101110101101110110001101111000110010000000101110111110110000222121121221112121122211111112121211212221111122122112111222221221222122111111111111111", "positions_angstrom": [[1.506, 1.604, 10.301], [7.977, 2.748, 7.044], [0.426, 9.484, 7.627], [1.738, 1.87, 13.174], [2.584, 2.646, 5.917], [4.185, 0.449, 6.378], [9.515, 9.741, 5.44], [1.709, 5.513, 10.113], [2.039, 4.202, 7.943], [7.746, 1.691, 8.24], [4.343, 9.846, 19.253], [6.371, 1.012, 7.783], [3.153, 1.794, 9.691], [0.568, 9.525, 6.0], [3.512, 2.449, 11.228], [5.069, 4.348, 9.39], [1.557, 5.828, 11.694], [9.56, 9.828, 8.414], [6.275, 10.216, 10.459], [1.297, 8.131, 5.503], [8.53, 6.244, 10.268], [3.83, 0.349, 9.866], [8.597, 4.931, 5.803], [8.93, 8.345, 12.062], [7.521, 2.03, 9.803], [0.755, 3.26, 13.308], [0.085, 3.268, 6.415], [6.955, 3.348, 14.431], [5.26, 4.355, 11.008], [8.351, 9.051, 7.659], [9.152, 0.88, 8.244], [5.559, 10.349, 7.036], [4.595, 3.806, 13.335], [0.148, 6.562, 11.871], [2.138, 6.81, 7.678], [0.259, 10.446, 12.038], [9.633, 9.505, 9.947], [6.027, 1.962, 11.937], [1.558, 4.572, 12.725], [9.245, 4.48, 8.387], [2.243, 1.184, 8.069], [7.773, 6.522, 7.754], [9.027, 6.714, 11.781], [4.064, 7.822, 12.171], [9.147, 3.828, 6.878], [1.614, 5.299, 5.62], [5.371, 3.198, 14.661], [8.038, 7.598, 5.417], [1.598, 0.23, 5.667], [6.657, 4.666, 9.014], [1.607, 3.85, 6.425], [4.051, 5.562, 8.937], [10.165, 6.702, 6.783], [6.602, 9.758, 5.896], [6.982, 1.057, 11.014], [1.216, 6.734, 6.343], [10.322, 2.677, 12.041], [5.399, 7.066, 12.643], [4.881, 9.663, 9.824], [2.69, 1.112, 6.5], [4.803, 3.073, 11.918], [2.734, 6.832, 12.165], [9.358, 9.784, 11.52], [4.274, 8.429, 10.664], [0.886, 1.437, 11.81], [8.066, 5.465, 8.934], [4.286, 2.934, 8.953], [8.262, 0.46, 11.825], [8.619, 6.443, 6.381], [5.19, 9.317, 8.268], [2.451, 5.576, 8.691], [8.099, 9.102, 6.047], [5.687, 4.551, 21.384], [4.218, 8.052, 22.771], [2.922, 2.805, 23.146], [4.593, 4.914, 18.332], [5.364, 9.801, 23.197], [10.502, 6.434, 15.898], [7.231, 9.188, 14.146], [8.217, 4.553, 21.194], [7.027, 1.189, 17.398], [6.804, 6.301, 21.675], [1.553, 2.804, 21.671], [1.718, 2.697, 19.506], [4.902, 7.677, 18.073], [2.024, 6.354, 19.541], [1.554, 9.803, 21.669], [5.688, 8.062, 14.511], [10.615, 2.801, 23.198], [3.126, 1.04, 19.013], [7.046, 6.356, 19.558], [2.923, 9.806, 23.144], [2.921, 6.307, 23.145], [4.217, 1.051, 22.774], [8.084, 4.556, 19.066], [6.86, 2.81, 19.528], [0.635, 6.448, 17.752], [5.024, 1.639, 14.664], [4.886, 3.893, 16.048], [6.86, 6.692, 15.496], [5.743, 9.79, 17.737], [2.967, 8.053, 21.187], [1.807, 9.763, 19.459], [5.362, 6.301, 23.197], [2.02, 0.867, 17.286], [8.172, 6.304, 23.15], [9.443, 5.945, 18.682], [5.546, 2.895, 17.852], [0.437, 4.554, 21.385], [4.252, 6.72, 15.484], [0.438, 8.054, 21.384], [10.616, 9.803, 23.197], [9.468, 8.053, 22.777], [9.725, 10.988, 17.811], [7.406, 8.556, 17.365], [5.435, 6.038, 16.863], [8.246, 5.905, 12.878], [0.783, 9.763, 17.49], [4.216, 4.551, 22.775], [8.218, 1.053, 21.192], [10.042, 8.286, 18.216], [8.174, 2.805, 23.152], [8.219, 8.052, 21.192], [2.862, 4.389, 19.12], [1.67, 4.723, 17.53], [6.805, 2.803, 21.677], [4.181, 2.749, 19.314], [7.25, 9.829, 19.521], [5.087, 9.456, 15.897], [2.967, 1.053, 21.188], [5.689, 1.053, 21.384], [9.47, 1.052, 22.775], [0.439, 1.053, 21.38], [1.552, 6.305, 21.671], [3.23, 8.129, 19.095], [5.364, 2.802, 23.201], [6.805, 9.803, 21.674], [8.294, 1.222, 18.959], [5.691, 8.052, 21.383], [9.467, 4.552, 22.778], [8.173, 9.805, 23.149], [8.229, 7.942, 19.031], [2.965, 4.553, 21.19], [10.614, 6.303, 23.199], [0.571, 1.762, 8.674], [2.065, 7.368, 14.853], [6.394, 5.51, 12.522], [0.061, 3.402, 14.712], [9.278, 2.981, 18.729], [0.732, 9.445, 15.55], [3.178, 10.82, 15.07], [8.554, 4.91, 15.096], [8.954, 8.29, 15.484], [7.258, 0.928, 14.819], [2.078, 7.98, 17.425], [7.059, 4.486, 17.356], [0.479, 2.693, 17.128], [4.574, 1.12, 17.502], [3.798, 8.856, 13.399]]}, "run_times": ["melt and quench of 2 cells with the learned potential PET-MAD, 64 runs (159 atoms): 2,457 to 6,247 s each on 4 vCPUs (AMD EPYC, Intel Xeon).", "r²SCAN relaxation, 128 runs (159 atoms): 148 to 805 s each on 16 vCPUs (AMD EPYC, Intel Xeon).", "HSE06 single point, 4 runs (159 atoms): 485 to 818 s each on 16 vCPUs (AMD EPYC, Intel Xeon)."]}